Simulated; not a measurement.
{"formula": "GaSbF6", "space_group": "C2/m", "property": "effective masses", "method": {"name": "r²SCAN without spin–orbit coupling or phonons, as the bare bands' conductivity masses, averaged over each edge's carriers at 300 K", "program": "The DFT code and BoltzTraP2 26.3.1", "known_error": "In our tests against HSE06 with spin–orbit coupling, r²SCAN's mean masses were 8% off for the electrons of 12 semiconductors and 13% off for the holes of nine, which were mostly too light."}, "notes": ["A carrier's mass is the harmonic mean over directions.", "The distance to the next band is the least at one k-point, among the states within 0.1 eV of the edge.", "Spin–orbit coupling on its heavy atoms can change the masses markedly.", "Coordinates of k are in the reciprocal axes of the conventional cell.", "The remaining notes are on the crystal's structure and ground state.", "The gap of a halide in r²SCAN is typically 25 to 35% too narrow, by our tests."], "values": {"electron_mass_mₑ": 0.72, "electron_masses_by_direction_mₑ": {"along b": 0.62, "at 14° from [10−1]": 0.72, "at 21° from [101]": 0.86}, "electron_density_of_states_mass_mₑ": 0.79, "effective_density_of_conduction_states_at_300_K_per_cm3": 1.7e+19, "conduction_bottom_at": "zone-boundary point k = (1, 0, −0.5)", "distance_to_the_next_conduction_band_eV": 1.48, "hole_mass_mₑ": 1.7, "hole_masses_by_direction_mₑ": {"along b": 0.98, "along c": 1.4, "normal to the bc plane": 19}, "hole_density_of_states_mass_mₑ": 5.4, "effective_density_of_valence_states_at_300_K_per_cm3": 3.2e+20, "valence_top_at": "zone-boundary point k = (0.5, 0.5, −0.5)", "distance_to_the_next_valence_band_eV": 2.66}, "structure": {"cell": {"a": 9.471, "b": 5.776, "c": 5.498, "beta": 124.74}, "sites": [["Ga", "2a", 0, 0, 0], ["Sb", "2d", 0, 0.5, 0.5], ["F", "4i", 0.2297, 0, 0.1106], ["F", "8j", 0.0583, 0.2316, 0.2865]], "relaxed_in": "r²SCAN", "starting_structure": "a calculated one from the Alexandria database"}, "ground_state": {"method": "r²SCAN", "program": "dft", "energy_above_hull_meV_per_atom": 98, "magnetic_order": "none"}, "run_times": {"this_property": ["r²SCAN single point with band energies (8 atoms, 72 k-points, bands at 121 k-points): 12 s on 4 vCPUs (AMD EPYC).", "r²SCAN single point with band energies, 4 runs (8 atoms, 72 k-points): from 8 s (bands at 276 k-points) to 11 s (bands at 264 k-points) on 16 vCPUs (AMD EPYC), summing to 36 s.", "BoltzTraP2, band interpolation and Boltzmann transport (8 atoms, 2 bands, 621 irreducible k-points): 11 s on 4 vCPUs (AMD EPYC).", "Together these used 11 vCPU-minutes."]}}